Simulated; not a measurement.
{"title": "Later ligand exchange, on amorphous SiO₂ with 4.1 OH per nm²: first LaCp₃ binds at O–H and loses Cp as CpH; and in this step the grafted group loses Cp as CpH to another O–H", "sort": "later ligand exchange", "process": "Steps of this sort occur in a precursor's half-cycle of atomic layer deposition. These molecules and this surface are one of many combinations that were calculated for comparison, and need not be a working process.", "equation": "O–H* + O–La(C₅H₅)₂* → (O)₂La(C₅H₅)* + CpH", "notation": "A star marks what is bound to the surface. The atoms before a grafted atom count the surface's hydrogens that its ligands have taken, and it may be bonded to more. Cp is cyclopentadienyl.", "surface": "amorphous SiO₂ with 4.1 OH per nm², carrying the product of O–H* + LaCp₃ → O–La(C₅H₅)₂* + CpH. Its La atom is bonded to one O and two OH of the face's own", "molecules": ["LaCp₃, tris(cyclopentadienyl)lanthanum", "CpH, cyclopentadiene"], "series": [{"series": "on several surfaces: first LaCp₃ binds at X–H and loses Cp as CpH; and in this step the grafted group loses Cp as CpH to another X–H", "what_changes": "the surface", "here": "amorphous SiO₂ with 4.1 OH per nm²"}, {"series": "on amorphous SiO₂ with 4.1 OH per nm²: first M(C₅H₅)₃ binds at O–H and loses Cp as CpH; and in this step the grafted group loses Cp as CpH to another O–H", "what_changes": "the central atom M", "here": "La"}, {"series": "on amorphous SiO₂ with 4.1 OH per nm²: first LaL₃ binds at O–H and loses L as HL; and in this step the grafted group loses L as HL to another O–H", "what_changes": "the ligand L", "here": "Cp"}], "method": {"slab": "The slab was cut from a glass that the learned potential PET-MAD-S 1.6 quenched from the melt, and that r²SCAN+rVV10 relaxed to zero stress. Its lower part is held, and the cut bonds there are capped with H or OH. That potential chose which silanols to condense, and annealed the top, and r²SCAN+rVV10 then chose among several forms. This is one patch of 1.5 nm² of one glass, whose sites differ from each other and from other patches'. It has strained small rings, and hollows about 5 Å deep. The first exchange was kept to silanols with another Si's within 3.2 Å, so that a second is in reach. For this record DFT relaxed all but the 34 held atoms of the slab's 121 (LaSi₂₉C₁₀H₂₁O₆₀), in a periodic cell of 12.05 by 12.04 Å at 91° (1.45 nm²) that is 27.5 Å high. Any DFT that went into making the slab beforehand, as for its lattice constants, was done in our DFT code, another plane-wave PAW code.", "dft": "Plane-wave PAW DFT in VASP 6.6.1, with a cutoff of 500 eV, the Γ point alone, Gaussian smearing of 0.01 eV and a dipole correction. Each gas is one molecule in a box, at the same cutoff. The PAW datasets are VASP's C_GW_new, H_GW, La_GW, O_GW_new and Si, whose projectors are applied in real space on slabs. Structures were converged on r²SCAN+rVV10's own forces, to 0.03 eV/Å unless a doubt says otherwise, by our optimiser, in which a learned potential only chooses the next point. Each energy is then a single point from a fresh start, with its total moment held at a whole number. Where a closed shell on a slab had orbitals that polarise easily, or a narrow gap, a start with opposed moments was tried too, and a triplet if that won, if the gap was narrow or, in r²SCAN+rVV10, if one atom had filled and empty levels close together. A molecule with a small gap was tried at other total moments. Other methods began from r²SCAN+rVV10's moments, and on a slab kept an open shell's total. The lowest state is given, and that search can miss a lower one. The values in HSE06-D3(BJ), rev-vdW-DF2 and RPBE are such single points on r²SCAN+rVV10's structures, and not those methods' own minima or saddles. RPBE has no dispersion term, so can put a state that dispersion binds, as it does a large adsorbed molecule, far too high. Short launches in RPBE start each run, seed its spins, and print the charges of r²SCAN+rVV10's orbitals, which they then hold still. Their energies and forces, of which VASP can warn, aren't used.", "search": "Paths were searched with the potential PET-MAD (PET-MAD-S 1.6, learned from r²SCAN without spin), with D3(BJ) added. From 9 choices of reacting atoms it relaxed 224 poses with the bonds half made, tried to climb from 37 of them to saddles, and drove the bonds from 20 other starts, and found 43 paths, repeats included. The choices were of these sorts: at an OH bonded to one La and one Si, with that group's own hydrogen; at an OH bonded to one Si, with that group's own hydrogen. A second learned potential made 183 further searches for saddles. 8 of the lowest paths were then tried in DFT. The record gives one that runs downhill from the gas if there is one, and otherwise the lowest, preferring those without side reactions. Each saddle has a negative curvature in DFT, and was followed down on both sides. A lower path, or another reaction altogether, may exist.", "zero_point_terms": "They are harmonic, from the vibrations of 15 atoms at and around the reacting bonds, with all the others held. Each is for r²SCAN+rVV10's own states, and needn't suit a method whose value is between others. DFT's are from central differences of 0.03 Å, which soften the turning of an X–H, so that a free H₂'s or HF's reads up to about 200i cm⁻¹. "}, "known_errors": ["This sort of step missed our check against measurements. Against 4 measured apparent activation energies, of silanes with silica's OH and of water with Al–CH₃, with zero-point terms added, r²SCAN+rVV10 was off by 0.27 eV on average (31% of their mean size), and too low in 2. On the same structures the error was 0.26 eV (30%) in HSE06-D3(BJ), 0.28 eV (33%) in rev-vdW-DF2, 0.48 eV (56%) in RPBE. Of 5 differences over 0.3 eV between those cases, r²SCAN+rVV10 had the right sign in 3, and was off by 0.45 eV (55%) on average. One reference was measured in supercritical CO₂, and one is our slope through two measured rates. No barrier of a metal precursor, or on a nitride, was checked. As a rough test of energies, one molecule's ligand exchanges in r²SCAN+rVV10 released this share of a whole cycle's measured heat, which includes the film's condensation: 72% for Al₂O₃. These checks, and any counts of repeated searches, are from calculations in our DFT code, another code. On our DFT code's structures for 81 cases, VASP's barriers and energies differed from that code's by a mean 0.016 eV in r²SCAN+rVV10 (1.4% of their mean size), by 0.009 eV or less in HSE06-D3(BJ) and RPBE (under 1%), and by 0.031 eV in rev-vdW-DF2 (3%). In the 38 quickest of 64 cases that were repeated whole, r²SCAN+rVV10's values differed by a median 0.013 eV (1%). But three of those searches ended with another path or site, and had values up to fourfold, or 1.5 eV, apart.", "In 97 random steps of this kind, searched with one potential, a second search with twice the tries found a path more than 0.1 eV lower, or one with no barrier, in 16, where barriers averaged 0.9 eV. Three slower ones hadn't ended, and neither search can find a mechanism that wasn't among its routes.", "In our DFT code, a finer k-mesh moved barriers and reaction energies by under 0.01 eV on average (under 1%), and by 0.17 eV at most.", "Energies are electronic ones, extrapolated to no smearing, with no zero-point, thermal or entropy terms and no spin–orbit coupling. They hold for this slab and coverage, and the slab's size wasn't varied for this case."], "doubts": ["Some of these results are doubtful; see the notes after them."], "reacting_bonds": {"site_and_mechanism": "at an OH bonded to one Si, with that group's own hydrogen", "bonds_to_form": ["H97–C112", "La101–O100"], "bonds_to_break": ["O100–H97"], "bonds_free_to_break_or_stay": ["La101–C112", "La101–C113", "La101–C114", "La101–C115", "La101–C116"]}, "outcome": "One saddle was found on the path. The path's largest rise is from the path's end to the products apart.", "values": [{"quantity": "barrier", "definition": "The energy of the saddle less that of the surface before the step. The path itself starts 0.69 eV above the latter, and no barrier between those two was calculated.", "eV": {"r²SCAN+rVV10": 0.8, "HSE06-D3(BJ)": 0.89, "rev-vdW-DF2": 0.77, "RPBE": 0.73}, "agreement": "The slab's 3 methods with dispersion span 0.12 eV, or 15% of r²SCAN+rVV10's value.", "zero_point_term_to_add_eV": {"r²SCAN+rVV10": -0.17}}, {"quantity": "reverse barrier", "definition": "The energy of the saddle less that of the path's end.", "eV": {"r²SCAN+rVV10": 0.81, "HSE06-D3(BJ)": 0.87, "rev-vdW-DF2": 0.82, "RPBE": 0.94}, "agreement": "The slab's 3 methods with dispersion span 0.06 eV, or 7% of r²SCAN+rVV10's value.", "zero_point_term_to_add_eV": {"r²SCAN+rVV10": -0.15}}, {"quantity": "largest rise", "definition": "Each method's own largest rise from one state to a later one, between the reactants and the products, among the states that it calculated. In r²SCAN+rVV10 it's from the path's end to the products apart.", "eV": {"r²SCAN+rVV10": 0.85, "HSE06-D3(BJ)": 0.89, "rev-vdW-DF2": 0.78, "RPBE": 0.73}, "agreement": "The slab's 3 methods with dispersion span 0.11 eV, or 13% of r²SCAN+rVV10's value.", "zero_point_term_to_add_eV": {"r²SCAN+rVV10": -0.03}}, {"quantity": "reaction energy", "definition": "The energy of the products apart less that of the surface before the step. It's negative where the step releases energy. The surface after was relaxed from this path's end, and may not be in its lowest form.", "eV": {"r²SCAN+rVV10": 0.84, "HSE06-D3(BJ)": 0.89, "rev-vdW-DF2": 0.73, "RPBE": -0.23}, "agreement": "The slab's 3 methods with dispersion agree on the sign, and span 0.16 eV, or 19% of r²SCAN+rVV10's value. RPBE, without dispersion, has the opposite sign to r²SCAN+rVV10.", "zero_point_term_to_add_eV": {"r²SCAN+rVV10": -0.05}}, {"quantity": "reaction energy before anything leaves", "definition": "The energy of the path's end less that of the surface before the step.", "eV": {"r²SCAN+rVV10": -0.01, "HSE06-D3(BJ)": 0.02, "rev-vdW-DF2": -0.05, "RPBE": -0.21}, "agreement": "The slab's 3 methods with dispersion lie on both sides of zero, and span 0.07 eV.", "zero_point_term_to_add_eV": {"r²SCAN+rVV10": -0.02}}, {"quantity": "desorption energy of what leaves", "definition": "The energy of the products apart less that of the path's end. It includes the surface's relaxation afterwards, and no barrier to it was searched for.", "eV": {"r²SCAN+rVV10": 0.85, "HSE06-D3(BJ)": 0.87, "rev-vdW-DF2": 0.78, "RPBE": -0.02}, "agreement": "The slab's 3 methods with dispersion agree on the sign, and span 0.09 eV, or 11% of r²SCAN+rVV10's value.", "zero_point_term_to_add_eV": {"r²SCAN+rVV10": -0.03}}], "rate_constants": {"about": "log₁₀ of rates in s⁻¹ over one saddle at one site, by harmonic transition-state theory. Each takes its method's energies, and r²SCAN+rVV10's quantum vibrations of the atoms that the zero-point terms cover, with those under 50 cm⁻¹ raised to that. The spread is that of the methods with dispersion. It isn't the whole error, since tunnelling, other paths, anharmonic motion and the other atoms' entropy are left out. None is given where a barrier is too low for the theory, or from a molecule that the method binds by under 3kT. They haven't been checked against measurements, and aren't rates of growth or etching.", "tables": [{"of": "From the surface before the step over the saddle.", "rates": [{"celsius": 100, "log10_per_second": {"r²SCAN+rVV10": 4.1, "HSE06-D3(BJ)": 2.9, "rev-vdW-DF2": 4.5, "RPBE": 5.0}, "spread_in_decades": 1.6}, {"celsius": 200, "log10_per_second": {"r²SCAN+rVV10": 6.0, "HSE06-D3(BJ)": 5.0, "rev-vdW-DF2": 6.3, "RPBE": 6.7}, "spread_in_decades": 1.3}, {"celsius": 300, "log10_per_second": {"r²SCAN+rVV10": 7.2, "HSE06-D3(BJ)": 6.3, "rev-vdW-DF2": 7.4, "RPBE": 7.7}, "spread_in_decades": 1.1}, {"celsius": 400, "log10_per_second": {"r²SCAN+rVV10": 8.0, "HSE06-D3(BJ)": 7.3, "rev-vdW-DF2": 8.2, "RPBE": 8.5}, "spread_in_decades": 0.9}]}, {"of": "Backwards from the path's end over the saddle. The molecule can desorb instead, so this doesn't rank gases by how readily they react.", "rates": [{"celsius": 100, "log10_per_second": {"r²SCAN+rVV10": 3.6, "HSE06-D3(BJ)": 2.8, "rev-vdW-DF2": 3.4, "RPBE": null}, "spread_in_decades": 0.8}, {"celsius": 200, "log10_per_second": {"r²SCAN+rVV10": 5.6, "HSE06-D3(BJ)": 4.9, "rev-vdW-DF2": 5.4, "RPBE": null}, "spread_in_decades": 0.7}, {"celsius": 300, "log10_per_second": {"r²SCAN+rVV10": 6.8, "HSE06-D3(BJ)": 6.3, "rev-vdW-DF2": 6.7, "RPBE": null}, "spread_in_decades": 0.5}, {"celsius": 400, "log10_per_second": {"r²SCAN+rVV10": 7.7, "HSE06-D3(BJ)": 7.3, "rev-vdW-DF2": 7.6, "RPBE": null}, "spread_in_decades": 0.4}]}]}, "notes": ["A separate search over sites and conformers found no product of this equation alone that lies more than 0.05 eV below this path's.", "HSE06-D3(BJ)'s exact exchange is on VASP's coarser grid (PRECFOCK = Fast). "], "states": {"about": "All of these are r²SCAN+rVV10's, unless a key names another method. An atom's number is its place in the cell, and a bonded neighbour is any atom within about 1.3 times the sum of the covalent radii, which at a saddle can be a mere contact. Energies count from the surface before the step, with any arriving gas far away. An imaginary wavenumber is from DFT's curvature along a direction that the optimiser's model gave, so its size is roughly a lower limit. Stiff vibrations are the harmonic ones above 1300 cm⁻¹, of the atoms around the reacting bonds alone. A slab's gap and edges are those of the whole thin slab at its k-points, surface states and underside included, so they aren't the material's own. Where a molecule has no bound empty level, its LUMO is a state of its box. The dipole is the whole cell's, and is positive where its positive end is on top. Bader's charges are from VASP's smooth valence density, in basins that critic2 found, and in tests lay up to 0.23 e from those of our DFT code (about 6% of Si's, and 10% of H's). Bader's charges are left out where their basins were doubtful, and on a slab with covalent bonds between like atoms, where their signs can mislead. Hirshfeld's are on another scale, and are usually several times smaller. ", "in_order": [{"state": "the surface before the step", "is": "a minimum", "energy_eV": 0.0, "lengths_Å": {"H97–C112": 5.49, "La101–O100": 5.19, "O100–H97": 0.97, "La101–C112": 2.8, "La101–C113": 2.81, "La101–C114": 2.8, "La101–C115": 2.79, "La101–C116": 2.79}, "bonded_neighbours_Å": {"H97": "O100 0.97", "O100": "H97 0.97, Si79 1.61", "La101": "O96 2.54, O98 2.67, O94 2.71, H99 2.55, 10 C at 2.76 to 2.82", "C112": "H117 1.08, C116 1.41, C113 1.42, La101 2.80", "C113": "H118 1.08, C114 1.41, C112 1.42, La101 2.81", "C114": "H119 1.08, C113 1.41, C115 1.42, La101 2.80", "C115": "H120 1.08, C116 1.41, C114 1.42, La101 2.79", "C116": "H121 1.08, C112 1.41, C115 1.41, La101 2.79"}, "gap_eV": {"r²SCAN+rVV10": 3.95, "HSE06-D3(BJ)": 4.58}, "band_edges_from_the_vacuum_eV": {"r²SCAN+rVV10": {"highest_filled": -5.86, "lowest_empty": -1.9}, "HSE06-D3(BJ)": {"highest_filled": -6.28, "lowest_empty": -1.7}}, "dipole_e_Å": -0.48}, {"state": "the path's start", "is": "a minimum", "energy_eV": 0.69, "lengths_Å": {"H97–C112": 1.79, "La101–O100": 2.49, "O100–H97": 1.02, "La101–C112": 3.9, "La101–C113": 3.2, "La101–C114": 3.01, "La101–C115": 3.67, "La101–C116": 4.15}, "other_bonds_since_the_reactants": "O92–La101 formed, and O94–La101 parted"}, {"state": "the saddle", "is": "a saddle", "energy_eV": 0.8, "lengths_Å": {"H97–C112": 1.43, "La101–O100": 2.41, "O100–H97": 1.21, "La101–C112": 3.82, "La101–C113": 3.26, "La101–C114": 3.24, "La101–C115": 3.87, "La101–C116": 4.19}, "angles_deg": {"O100–H97–C112": 172, "La101–C112–H97": 42, "H97–O100–La101": 102, "C112–La101–O100": 43, "C113–La101–O100": 62, "C114–La101–O100": 80, "C115–La101–O100": 72, "C116–La101–O100": 53}, "imaginary_wavenumber_per_cm": 953, "bonded_neighbours_Å": {"H97": "O100 1.21", "O100": "H97 1.21, Si79 1.62, La101 2.41", "La101": "O96 2.38, O100 2.41, O98 2.68, O92 2.79, H99 2.55, C103 2.77, C102 2.77, C106 2.77, C104 2.78, C105 2.78", "C112": "H117 1.09, C116 1.43, C113 1.44", "C113": "H118 1.08, C114 1.39, C112 1.44", "C114": "H119 1.09, C113 1.39, C115 1.44", "C115": "H120 1.09, C116 1.39, C114 1.44", "C116": "H121 1.08, C115 1.39, C112 1.43"}, "bader_charges_e": {"H97": 0.48, "O100": -1.47, "La101": 2.09, "C112": -0.17, "C113": -0.16, "C114": -0.02, "C115": -0.17, "C116": -0.12}, "gap_eV": {"r²SCAN+rVV10": 3.56, "HSE06-D3(BJ)": 4.5}, "dipole_e_Å": -0.51, "other_bonds_since_the_reactants": "O92–La101 formed, and O94–La101 parted"}, {"state": "the path's end", "is": "a minimum", "energy_eV": -0.01, "lengths_Å": {"H97–C112": 1.1, "La101–O100": 2.23, "O100–H97": 2.68, "La101–C112": 3.93, "La101–C113": 3.23, "La101–C114": 3.69, "La101–C115": 4.55, "La101–C116": 4.67}, "bonded_neighbours_Å": {"H97": "C112 1.10", "O100": "Si79 1.59, La101 2.23", "La101": "O100 2.23, O96 2.37, O98 2.75, O92 2.87, H99 2.58, C102 2.77, C103 2.78, C106 2.79, C104 2.81, C105 2.82", "C112": "H97 1.10, H117 1.10, C116 1.49, C113 1.49", "C113": "H118 1.08, C114 1.35, C112 1.49", "C114": "H119 1.08, C113 1.35, C115 1.46", "C115": "H120 1.08, C116 1.35, C114 1.46", "C116": "H121 1.08, C115 1.35, C112 1.49"}, "gap_eV": {"r²SCAN+rVV10": 3.23, "HSE06-D3(BJ)": 4.09}, "dipole_e_Å": -0.39, "other_bonds_since_the_reactants": "O92–La101 formed, and O94–La101 parted"}, {"state": "the surface after the step", "is": "a minimum", "lengths_Å": {"La101–O100": 2.22}, "stiff_vibrations_per_cm": [2471], "bonded_neighbours_Å": {"O100": "Si79 1.59, La101 2.22", "La101": "O100 2.22, O96 2.35, O98 2.77, O92 2.82, H99 2.62, C102 2.75, C106 2.77, C103 2.79, C105 2.81, C104 2.83"}, "gap_eV": {"r²SCAN+rVV10": 3.94, "HSE06-D3(BJ)": 4.59}, "band_edges_from_the_vacuum_eV": {"r²SCAN+rVV10": {"highest_filled": -6.12, "lowest_empty": -2.18}, "HSE06-D3(BJ)": {"highest_filled": -6.58, "lowest_empty": -1.99}}, "dipole_e_Å": -0.63, "other_bonds_since_the_reactants": "O92–La101 formed, and O94–La101 parted"}, {"state": "the leaving gas", "is": "a molecule of C₅H₆", "lengths_Å": {"H97–C112": 1.1}, "bonded_neighbours_Å": {"H97": "C112 1.10", "C112": "H97 1.10, H117 1.10, C113 1.49, C116 1.50", "C113": "H118 1.08, C114 1.35, C112 1.49", "C114": "H119 1.08, C113 1.35, C115 1.46", "C115": "H120 1.08, C116 1.35, C114 1.46", "C116": "H121 1.08, C115 1.35, C112 1.50"}, "hirshfeld_charges_e": {"H97": 0.06, "C112": -0.07, "C113": -0.05, "C114": -0.06, "C115": -0.06, "C116": -0.05}, "homo_lumo_gap_eV": {"r²SCAN+rVV10": 4.14, "HSE06-D3(BJ)": 4.99}}]}, "structures": {"about": "Positions in Å of the reacting groups and the atoms that hold them, with the vacuum along +z. The slab is periodic in its plane, so two bonded atoms may be printed a cell apart. The minima and saddles are r²SCAN+rVV10's.", "the path's start": "Si79 11.21 6.61 14.81; H97 12.32 5.03 16.06; O100 11.37 5.31 15.80; La101 10.03 3.57 16.97; C112 13.84 4.34 16.68; C113 13.09 3.96 17.83; C114 12.78 2.60 17.72; C115 13.36 2.11 16.51; C116 14.01 3.19 15.88; H117 14.33 5.29 16.53; H118 12.85 4.61 18.66; H119 12.32 1.98 18.49; H120 13.48 1.07 16.23; H121 14.58 3.13 14.96", "the saddle": "Si79 11.23 6.55 14.83; H97 12.52 4.86 16.04; O100 11.40 5.25 15.77; La101 10.02 3.64 16.91; C112 13.75 4.34 16.54; C113 13.15 3.88 17.77; C114 12.95 2.51 17.68; C115 13.51 2.06 16.43; C116 14.01 3.17 15.76; H117 14.32 5.26 16.46; H118 12.89 4.51 18.61; H119 12.53 1.87 18.44; H120 13.65 1.03 16.13; H121 14.52 3.16 14.80", "the path's end": "Si79 11.22 6.52 14.86; H97 13.24 3.40 15.19; O100 11.37 5.23 15.77; La101 10.07 3.74 16.80; C112 13.86 3.03 16.03; C113 13.21 3.23 17.36; C114 13.12 2.04 17.99; C115 13.68 0.99 17.13; C116 14.11 1.56 15.98; H117 14.79 3.60 15.94; H118 12.94 4.20 17.75; H119 12.71 1.86 18.98; H120 13.75 -0.05 17.40; H121 14.61 1.05 15.16"}, "notes_on_the_results": {"doubts": ["The path's start lies 0.69 eV above the surface before the step. No path up to it was converged, so a higher saddle may lie there.", "The path starts where La101–C112, La101–C115 and La101–C116 parted already. No path up to there was converged, so a higher saddle may come first."]}, "run_times": ["search for the lowest product with the learned potential PET-MAD and D3(BJ), 2 runs (121 to 132 atoms): 663 to 736 s each on 16 vCPUs (AMD EPYC).", "first guesses at the step's saddles with the learned potential PET-MAD and D3(BJ), 2 runs (121 to 132 atoms): 493 to 717 s each on 16 vCPUs (AMD EPYC, Intel Xeon).", "relaxations with a learned potential, and not DFT, 2 runs (110 to 121 atoms): 14 to 62 s each on one shared H100.", "checks of the proposed structures with the learned potential PET-MAD and D3(BJ), 3 runs (121 to 132 atoms): 107 to 256 s each on 8 vCPUs (AMD EPYC).", "r²SCAN+rVV10 relaxation in VASP, with the learned potential PET-MAD choosing the steps, 11 runs (101 to 121 atoms): 384 to 1,037 s each on 32 vCPUs (AMD EPYC, Intel Xeon).", "r²SCAN+rVV10 single point in VASP, after a rough start in RPBE, 14 runs (101 to 121 atoms): 233 to 876 s each on 32 vCPUs (AMD EPYC, Intel Xeon).", "r²SCAN+rVV10 relaxation of a molecule in VASP, with the learned potential PET-MAD choosing the steps, 3 runs (11 to 31 atoms): 146 to 3,383 s each on 8 vCPUs (AMD EPYC).", "r²SCAN+rVV10 single point of a molecule in VASP, after a rough start in RPBE, 3 runs (11 to 31 atoms): 126 to 717 s each on 8 vCPUs (AMD EPYC, Intel Xeon).", "search for the step's paths with the learned potential PET-MAD and D3(BJ) (121 atoms): 4,447 s on 16 vCPUs (Intel Xeon).", "searches for saddles and their ends with a learned potential, and not DFT, 3 runs (121 atoms): 16 to 236 s each on one shared H100.", "turning groups about their bonds, with no energies: 4 s on 4 vCPUs (AMD EPYC).", "r²SCAN+rVV10 search for saddles and their ends in VASP, with the learned potential PET-MAD choosing the steps (121 atoms): 10,682 s on 32 vCPUs (Intel Xeon).", "rev-vdW-DF2 single point of a molecule in VASP, after a rough start in RPBE (11 atoms): 161 s on 8 vCPUs (Intel Xeon).", "RPBE single point of a molecule in VASP, after a rough start in RPBE (11 atoms): 73 s on 8 vCPUs (Intel Xeon).", "HSE06-D3(BJ) single point of a molecule in VASP, after a rough start in RPBE (11 atoms): 51 s on 8 vCPUs (Intel Xeon).", "rev-vdW-DF2 single point in VASP, after a rough start in RPBE, 4 runs (110 to 121 atoms): 519 to 3,203 s each on 16 vCPUs (AMD EPYC).", "RPBE single point in VASP, after a rough start in RPBE, 4 runs (110 to 121 atoms): 481 to 773 s each on 16 vCPUs (AMD EPYC, Intel Xeon).", "HSE06-D3(BJ) single point in VASP, after a rough start in RPBE, 4 runs (110 to 121 atoms): 370 to 646 s each on 32 vCPUs (AMD EPYC, Intel Xeon).", "r²SCAN+rVV10 force constants by finite differences in VASP, 4 runs (110 to 121 atoms): 1,853 to 7,631 s each on 32 vCPUs (AMD EPYC, Intel Xeon).", "r²SCAN+rVV10 force constants by finite differences in VASP (11 atoms): 2,359 s on 8 vCPUs (AMD EPYC)."]}